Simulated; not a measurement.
{"formula": "TlBe2CrF8", "space_group": "R-3", "property": "effective masses", "method": {"name": "r²SCAN+U without spin–orbit coupling or phonons, as the bare bands' conductivity masses, averaged over each edge's carriers at 300 K", "program": "The DFT code and BoltzTraP2 26.3.1"}, "notes": ["A carrier's mass is the harmonic mean over directions.", "The distance to the next band is the least at one k-point, among the states within 0.1 eV of the edge.", "A density-of-states mass is that of one band with both spins which would hold as many carriers.", "The moments are held in their order, which a real crystal may have lost at 300 K. Another order, even of nearly the same energy, can halve or double a heavy mass.", "Values are capped at 50 mₑ. A heavier mass is only rough, and the interpolation's noise can make it far too light.", "These masses can depend strongly on the U, and with the same U two codes differed by a quarter in one of our tests. Real carriers in such a crystal may hop as small polarons, which are left out.", "Coordinates of k are in the reciprocal axes of the conventional cell.", "The remaining notes are on the crystal's structure and ground state.", "In our tests on five chlorides and bromides, the gap in r²SCAN with a U was up to 1.5 eV too narrow. We have tested no fluoride, whose gap may be several eV too narrow.", "r²SCAN+U can choose the wrong magnetic order, or give one to a crystal that really has none."], "caution": "Some of these results are doubtful; see the notes after them.", "values": {"electron_mass_mₑ": 47, "electron_masses_by_direction_mₑ": {"in the ab plane": "over 50", "along c": 26}, "electron_density_of_states_mass_mₑ": 22, "effective_density_of_conduction_states_at_300_K_per_cm3": 2.6e+21, "conduction_bottom_at": "zone-boundary point k = (0.5, 0, 0.5)", "distance_to_the_next_conduction_band_of_its_spin_eV": 0.0, "distance_to_the_conduction_bottom_of_the_other_spin_eV": 0.84, "hole_mass_mₑ": 4.5, "hole_masses_by_direction_mₑ": {"in the ab plane": 3.0, "along c": "over 50"}, "hole_density_of_states_mass_mₑ": 10, "effective_density_of_valence_states_at_300_K_per_cm3": 7.9e+20, "valence_top_at": "near k = (0.31, 0.33, 0.83)", "distance_to_the_next_valence_band_of_its_spin_eV": 0.19, "distance_to_the_valence_top_of_the_other_spin_eV": 0.01}, "structure": {"cell": {"a": 4.775, "c": 24.363}, "sites": [["Tl", "3a", 0, 0, 0], ["Be", "6c", 0, 0, 0.2363], ["Cr", "3b", 0, 0, 0.5], ["F", "6c", 0, 0, 0.2975], ["F", "18f", 0.0101, 0.3788, 0.8797]], "relaxed_in": "r²SCAN+U (U = 1 eV on Cr)", "starting_structure": "a calculated one from the Alexandria database"}, "ground_state": {"method": "r²SCAN+U", "program": "dft", "energy_above_hull_meV_per_atom": 13, "magnetic_order": "ferromagnetic", "kind_of_order_is_decided_in_this_method": false}, "notes_on_the_results": {"notes": ["Electrons, whose edge lies at the zone-boundary point k = (0.5, 0, 0.5): 77 mₑ in the ab plane and 26.2 along c, with a harmonic mean of 46.9. Their density-of-states mass, that of one band with both spins which would hold as many carriers as all their valleys do, is 22.0 mₑ. At the edge's own wavevector, the next band of its spin lies 0.05 eV higher. Among the states within 0.1 eV of the edge, that vertical distance falls to zero. The other spin's edge lies about 0.84 eV higher.", "Holes, whose edge lies at a point near k = (0.31, 0.33, 0.83): 3.05 mₑ in the ab plane and 120 along c, with a harmonic mean of 4.52. Their density-of-states mass, that of one band with both spins which would hold as many carriers as all their valleys do, is 10.0 mₑ. At the edge's own wavevector, the next band of its spin lies 0.30 eV lower. Among the states within 0.1 eV of the edge, that vertical distance falls to about 0.19 eV. The other spin's edge lies about 0.01 eV lower.", "The remaining notes are on the crystal's structure and ground state.", "The magnetic order is undecided, since the lowest states are too close to rank with confidence."], "on_the_method": {"known_error": "We have no test on magnets or on bands as narrow as its electrons' and holes', whose masses depend strongly on the functional and the U, and whose real carriers often hop as small polarons."}}, "run_times": {"this_property": ["r²SCAN+U single point with band energies, 6 runs (12 atoms, 256 k-points, spin-polarised): from 4 s (bands at 24 k-points) to 29 s (bands at 320 k-points) on 16 vCPUs, summing to 92 s.", "BoltzTraP2, band interpolation and Boltzmann transport (12 atoms, 7 bands, 348 irreducible k-points): 9 s on 4 vCPUs (AMD EPYC).", "Together these used 25 vCPU-minutes."]}}